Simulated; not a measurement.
{"formula": "Ba4BiIr3O12", "space_group": "C2/m", "property": "Mössbauer parameters", "of": {"nucleus": "193Ir"}, "method": {"name": "r²SCAN", "program": "dft", "known_error": "These runs use the DFT code's usual PAW data, as the ground state did."}, "notes": ["The hyperfine field rests on the calculated magnetic order, leaves out its orbital and dipolar parts, which can be as large, and isn't given as a value. It has hardly been tested at this nucleus, and may be several times off.", "Spin–orbit coupling is left out, which can move the gradients at and beside Bi and Ir. In our tests it moved some heavy elements' by next to nothing, and Bi's in Bi₂Se₃ by over half.", "The gradients are those of the magnetic state, whose order, uneven filling of the orbitals or slight distortion can give a site a gradient or an asymmetry that the structure's symmetry forbids.", "The gradient at Ir depends on how its open d shell is filled, which spin–orbit coupling, left out here, can change. In our tests on four salts of Fe with nearly degenerate d orbitals, the splittings were mostly 1.6 to 3 times too large.", "Where the asymmetry is near 1, the signs and Vzz's axis say little.", "The remaining notes are on the crystal's structure and ground state.", "Without a U, r²SCAN can turn an insulating oxide or halide with moments into a metal.", "The magnetic orders were compared without spin–orbit coupling, which is strong on Ir, and can change which is lowest.", "r²SCAN can give a metal moments that are too large, or that the real one lacks, and can choose the wrong order."], "caution": "The crystal's structure or ground state is in some doubt; see the notes after the results.", "values": {"sites": {"Ir1": {"isomer_shift_mm_per_s": -0.85, "quadrupole_splitting_mm_per_s": 4.85, "Vzz_1e21_V_per_m2": 31.4, "asymmetry": 0.14, "Vzz_axis": "along c", "contact_hyperfine_field_T": null}, "Ir2": {"isomer_shift_mm_per_s": -0.52, "quadrupole_splitting_mm_per_s": 3.49, "Vzz_1e21_V_per_m2": 22.5, "asymmetry": 0.16, "Vzz_axis": "at 46° to its shortest bond (to O)", "contact_hyperfine_field_T": null}, "Ir3": {"isomer_shift_mm_per_s": -0.58, "quadrupole_splitting_mm_per_s": -3.24, "Vzz_1e21_V_per_m2": -18.9, "asymmetry": 0.85, "Vzz_axis": "at 61° to its shortest bond (to O)", "contact_hyperfine_field_T": null}, "Ir4": {"isomer_shift_mm_per_s": -0.84, "quadrupole_splitting_mm_per_s": 4.57, "Vzz_1e21_V_per_m2": 29.6, "asymmetry": 0.05, "Vzz_axis": "along c", "contact_hyperfine_field_T": null}, "Ir5": {"isomer_shift_mm_per_s": -0.56, "quadrupole_splitting_mm_per_s": 2.91, "Vzz_1e21_V_per_m2": 18.7, "asymmetry": 0.26, "Vzz_axis": "at 45° to its shortest bond (to O)", "contact_hyperfine_field_T": null}}, "mean_isomer_shift_mm_per_s": -0.65}, "structure": {"cell": {"a": 10.283, "b": 5.903, "c": 29.777, "beta": 93.54}, "sites": [["Ba", "4i", -0.0078, 0, 0.2837], ["Ba", "4i", 0.0008, 0, 0.1297], ["Ba", "4i", 0.3238, 0, 0.9514], ["Ba", "4i", 0.3315, 0, 0.7964], ["Ba", "4i", 0.3323, 0, 0.5369], ["Ba", "4i", 0.343, 0, 0.3825], ["Bi", "2a", 0, 0, 0], ["Bi", "4i", 0.3289, 0, 0.667], ["Ir", "2c", 0, 0, 0.5], ["Ir", "4i", 0.0147, 0, 0.4153], ["Ir", "4i", 0.3185, 0, 0.2516], ["Ir", "4i", 0.3344, 0, 0.1667], ["Ir", "4i", 0.3482, 0, 0.0819], ["O", "4i", 0.1264, 0, 0.6338], ["O", "4i", 0.1628, 0, 0.4649], ["O", "4i", 0.1739, 0, 0.2024], ["O", "4i", 0.2072, 0, 0.0336], ["O", "4i", 0.4548, 0, 0.2988], ["O", "4i", 0.4961, 0, 0.1317], ["O", "8j", 0.058, 0.265, 0.9492], ["O", "8j", 0.0763, 0.2273, 0.5455], ["O", "8j", 0.0951, 0.2652, 0.7883], ["O", "8j", 0.1071, 0.235, 0.3845], ["O", "8j", 0.2243, 0.2409, 0.2825], ["O", "8j", 0.2402, 0.2703, 0.8789]], "relaxed_in": "r²SCAN", "starting_structure": "a measured one from the Crystallography Open Database"}, "ground_state": {"method": "r²SCAN", "program": "dft", "energy_above_hull_meV_per_atom": 1, "magnetic_order": "antiferromagnetic", "kind_of_order_is_decided_in_this_method": false}, "notes_on_the_results": {"notes": ["The parameters are for atoms at rest. Velocities are for the γ ray of 73 keV. The splitting has the sign of eQVzz, for the ground level's tabulated quadrupole moment Q of +751 mb (Stone, IAEA, INDC(NDS)-0833, 2021). A site's number counts its element's sites in the structure's order.", "At Ir1 the calculation gives a contact hyperfine field of zero.", "At Ir2 the calculation gives a contact hyperfine field of size 33.3 T.", "At Ir3 the calculation gives a contact hyperfine field of size 30.8 T.", "At Ir4 the calculation gives a contact hyperfine field of size 0.8 T.", "At Ir5 the calculation gives a contact hyperfine field of size 30.7 T.", "By Löwdin's projections in the DFT code, Ir1's d orbitals hold 7.10 electrons, and dxy + dx²−y² − (dxz + dyz)/2 − dz² is +0.48, with z along the axis of Vzz; Ir2's d orbitals hold 6.93 electrons, and dxy + dx²−y² − (dxz + dyz)/2 − dz² is +0.34, with z along the axis of Vzz; Ir4's d orbitals hold 7.09 electrons, and dxy + dx²−y² − (dxz + dyz)/2 − dz² is +0.46, with z along the axis of Vzz. These counts move charge from anions to cations, so they compare only between sites with like neighbours, and to about 0.03 electron. A positive imbalance makes Vzz more positive, but uneven p orbitals, which aren't counted, often outweigh it.", "The isomer shift is against Ir metal, from the density at the nucleus by a straight line that is fitted to the measured shifts of 7 sites. So few sites make the known error itself unsure, and five of them are complex ions, which we calculated in salts of our own choice.", "The remaining notes are on the crystal's structure and ground state.", "The magnetic order is undecided, since the lowest states are too close to rank with confidence.", "We don't give the band gap with spin–orbit coupling, which is in doubt."]}, "run_times": {"this_property": ["r²SCAN single point with electric field gradients (120 atoms, 75 k-points, spin-polarised): 6.6 min on 60 vCPUs (Intel Xeon).", "r²SCAN single point with electric field gradients on a coarser k-mesh as a check (120 atoms, 49 k-points, spin-polarised): 7.0 min on 60 vCPUs (Intel Xeon).", "r²SCAN single point (120 atoms, 75 k-points, spin-polarised): 25 min on 32 vCPUs (AMD EPYC).", "Together these used 27 vCPU-hours."]}}